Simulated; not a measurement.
{"formula": "SnS", "space_group": "Fm-3m", "property": "lattice thermal conductivity", "of": {"temperature_K": 600}, "method": {"name": "the phonons' Boltzmann equation by relaxation times, with three-phonon and isotope scattering but none by electrons, and wave-like tunnelling between branches, on forces from r²SCAN", "program": "The DFT code and phono3py 4.13, with our own scripts for the force constants", "known_error": "In our tests near 300 K, some in PBEsol, crystals that were too anharmonic for this method or had imaginary modes came out at 0.3 to 4 times the measured value."}, "notes": ["In r²SCAN the crystal has no gap, or one of under 0.1 eV. Heat that electrons carry, which is most of a good metal's, is left out, and so is their scattering of phonons. In our test, InAs, InSb and black phosphorus, whose calculated gaps are under 0.1 eV, came within 13% of their measured conductivities. Cu, TiC and θ-TaN came within 15% of the lattice's part in published calculations that have that scattering, but W was 4 times as high. Al was about 2 to 3.5 times as high as published even without it. TiN, HfN, TaC and NbC, which were checked for their high values, were 4 to 9 times as high as published lattice parts.", "The supercells' electrons are smeared by 0.2 eV, which weakens any anomaly that comes from the Fermi surface.", "The values leave out spin–orbit coupling.", "The remaining notes are on the crystal's structure and ground state.", "The ground state's two gaps alone don't show whether spin–orbit coupling has inverted the bands."], "caution": "Some of these results are doubtful; see the notes after them.", "structure": {"cell": {"a": 5.811}, "sites": [["Sn", "4a", 0, 0, 0], ["S", "4b", 0.5, 0.5, 0.5]], "relaxed_in": "r²SCAN", "starting_structure": "a calculated one from the Materials Project"}, "values": {"conductivity_W_per_m_K": null}, "ground_state": {"method": "r²SCAN", "program": "dft", "energy_above_hull_meV_per_atom": 96, "magnetic_order": "none"}, "notes_on_the_results": {"notes": ["The conductivity isn't settled, since the fitted force constants give imaginary phonons, among them one of 99i cm⁻¹ at X (in the Brillouin zone of Fm-3m), moving the atoms mostly along the wavevector, with 72% of its kinetic energy on S and 28% on Sn. That may be the fit's error or a real instability.", "With the imaginary modes simply left out, phono3py gives 1.4 W/(m K) at 600 K, as a mean over directions. That is by relaxation times and tunnelling, and without four-phonon scattering. It may be far off, and counts as no value. In our test in DFT, five real crystals with modes of up to 110i cm⁻¹ came out at 0.3 to 1.9 times their measured conductivities.", "Its harmonic spectrum, by frozen waves, leaves it unsettled whether any mode is imaginary. The lowest came out at 109i cm⁻¹ at X. This metal's bands cross so steeply that the k-mesh of its ground state shows a gap. In our test on such a metal, KMo₃Se₃, a strongly imaginary mode vanished with three times the k-points along its chains.", "The remaining notes are on the crystal's structure and ground state.", "The crystal lies 96 meV per atom above another structure of this formula, a measured one (COD 8104281) in space group Pnma.", "The ground state's bands, in r²SCAN, touch or overlap only slightly, and that functional can close a real gap."]}, "run_times": {"this_property": ["Drawing of randomly displaced supercells: 1 s on 4 vCPUs (Intel Xeon).", "r²SCAN single point, 74 runs: from 8 s (18 atoms, 45 k-points) to 58 s (30 atoms, 4×4×4 k-mesh) on 16 vCPUs, summing to 22 min.", "r²SCAN single point, 2 runs (16 atoms, 45 k-points): 22 to 25 s each on 4 vCPUs (AMD EPYC).", "phono3py, harmonic phonons, after a fit of force constants to given forces (2 atoms, 9,261 q-points): 4 s on 16 vCPUs (AMD EPYC).", "phono3py, phonon Boltzmann transport by relaxation times with three-phonon scattering, after a fit of force constants to given forces (2 atoms, 9,261 q-points): 58 s on 16 vCPUs (AMD EPYC).", "Together these used 6.1 vCPU-hours."]}}